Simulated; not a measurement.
{"formula": "Bi2Nb3S6", "space_group": "P6_3/mcm", "property": "surface energy and work function", "of": {"face": "(1 0 -1 0)", "terminations": ["NbS2, with BiNbS2 at 1.66 Å beneath it as cut", "BiNbS2, with BiNbS2 at 1.69 Å beneath it as cut"]}, "method": {"name": "r²SCAN on a slab", "program": "dft", "known_error": "In our r²SCAN tests, work functions were 0.2 eV too low on average and up to 0.7 (37 faces of 16 crystals), and five elements' mean surface energies within 21% of measurement; compounds' are untested."}, "notes": ["The surface stress is rough: in our test on one face of a metal, it went from 0.8 to 1.9 N/m with the mesh and the thickness.", "The cut breaks 8.0 Nb–Nb (3.26 to 3.37 Å), 8.0 Nb–S (2.47 to 2.48 Å) and 2.0 Bi–Bi (3.34 Å) bonds per nm², for the two new faces together.", "The slab's two sides differ, so its energy and stress are their means, and any pair of numbers is in the order of the terminations.", "The slab is bare and stoichiometric. A learned potential (PET-OMat) chose its cut and starting positions, from which r²SCAN relaxed it, with its middle held. A reconstruction may have been missed, and no other thickness was tried.", "The values leave out spin–orbit coupling."], "values": {"mean_surface_energy_J_per_m2": 1.1, "work_function_eV": [4.39, 4.3], "mean_tensile_surface_stress_averaged_over_directions_N_per_m": -0.1, "outer_atoms_move_out_from_slab_middle_A": [{"S": -0.06, "Nb": -0.23}, {"Bi": -0.36, "S": 0.13, "Nb": -0.31}]}, "structure": {"cell": {"a": 5.777, "c": 17.4}, "sites": [["Bi", "4d", "1/3", "2/3", 0], ["Nb", "6g", 0.3262, 0, 0.25], ["S", "4e", 0, 0, 0.1585], ["S", "8h", "1/3", "2/3", 0.1619]], "relaxed_in": "r²SCAN", "starting_structure": "a calculated one from the Materials Project", "slab": {"atoms": 66, "thickness_A": 15.0, "surface_cell": {"a": 5.78, "b": 17.4, "gamma": 90.0}}}, "ground_state": {"method": "r²SCAN", "program": "dft", "energy_above_hull_meV_per_atom": 0, "magnetic_order": "none"}, "notes_on_the_results": {"notes": ["Another cut of this face gives 1.09 J/m²."]}, "run_times": {"this_property": ["The learned potential PET-OMat, first guess at the structure, which DFT may not use (22 atoms): 8 s on 4 vCPUs (Intel Xeon).", "The learned potential PET-OMat, screening and relaxations of candidate slabs, 4 runs: from 95 s (at most 112 atoms, 1 face) to 6.8 min (at most 112 atoms, 12 faces) on 16 vCPUs (AMD EPYC), summing to 14 min.", "r²SCAN relaxation in a fixed cell (22 atoms, 49 k-points, cell with vacuum, 4 steps): 53 s on 4 vCPUs (Intel Xeon Platinum 8488C).", "r²SCAN relaxation in a fixed cell, 3 runs (66 atoms, cell with vacuum): from 80 s (21 k-points, 6 steps) to 2.0 min (14 k-points, 7 steps) on 16 vCPUs (AMD EPYC), summing to 5.1 min.", "r²SCAN single point, 2 runs (22 atoms): 39 s (100 k-points, cell with vacuum) and 45 s (400 k-points) on 4 vCPUs (Intel Xeon 6975P-C).", "r²SCAN single point, 5 runs: from 57 s (22 atoms, 520 k-points) to 90 s (66 atoms, 40 k-points, cell with vacuum) on 16 vCPUs (AMD EPYC), summing to 6.3 min.", "Together these used 7.0 vCPU-hours.", "These runs were for 4 cuts of its faces together."]}}